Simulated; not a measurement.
{"formula": "LaPdPtSi2", "space_group": "P4/nmm", "property": "optical response and colour of a metal", "method": {"name": "r²SCAN", "program": "dft", "known_error": "In our tests on 21 metals, its reflectance near 633 nm missed the measured one by 4 percentage points in the median, but by 19 to 28 in copper, TiN and AuAl₂, and in an earlier test by 38 in VN."}, "notes": ["The spectrum is that of independent particles, without local fields or spin–orbit coupling. The free electrons' damping isn't calculated, but taken as 0.1 eV. The transitions between bands are smeared by 0.1 eV, and their lifetimes, which would smooth peaks and dips, are left out.", "A reflectance is a flat surface's at normal incidence, and the colour is that of its mirror reflection in daylight. They and ε are means over polarisations. The film is free-standing and has that mean ε, and the sunlight is AM1.5G. The sphere is far smaller than the wavelength, and a value for a range is a mean over photon energy.", "r²SCAN misplaces the f levels of La, so the transitions from or to them are unreliable.", "The lowest plasmon is taken as the first energy at which ε₁ rises through zero with an ε₂ under 2, or under 5 if that zero is sharp. The strongest peak of energy loss can lie far higher. Over 8 eV ε₁ often grazes zero, so the plasmon can be many eV wide, and another zero could have counted. Its energy hasn't been tested against measurement."], "structure": {"origin_choice": 2, "cell": {"a": 4.313, "c": 9.849}, "sites": [["La", "2c", 0.25, 0.25, 0.2551], ["Pd", "2a", 0.75, 0.25, 0], ["Pt", "2c", 0.25, 0.25, 0.6192], ["Si", "2b", 0.75, 0.25, 0.5], ["Si", "2c", 0.25, 0.25, 0.8708]], "relaxed_in": "r²SCAN", "starting_structure": "a guess, made by putting other elements into another crystal's structure, and relaxing or resizing it with learned potentials"}, "values": {"unscreened_plasma_energy_of_free_electrons_eV": 4.46, "least_unscreened_plasma_energy_over_polarisations_eV": 2.44, "polarisation_of_plasmon_and_onset": "across c", "lowest_plasmon_eV": 15.49, "interband_onset_eV": null, "reflectance_percent": {"450 nm": 39, "550 nm": 44, "633 nm": 48, "650 nm": 49}, "permittivity_at_633_nm": {"ε1": -1.2, "ε2": 11}, "interband_ε2": {"0.5 eV": 52, "0.75 eV": 42, "1 eV": 36, "1.25 eV": 22, "1.5 eV": 15, "2 eV": 11, "3 eV": 10, "5 eV": 7.8}, "plasmonic_quality_−ε1/ε2_at_633_nm": 0.11, "colour_CIELAB": {"L*": 73, "a*": 1, "b*": 6, "C*": 6}, "sunlight_absorbed_by_an_opaque_piece_percent": 43, "daylight_through_a_10_nm_film_percent": 37, "width_of_hyperbolic_range_eV": 0.0, "absorption_of_a_small_sphere_in_water_um2_per_um3": {"400 to 700 nm": 21, "700 to 1350 nm": 7.4}, "mean_interband_ε2_from_800_to_2500_nm": 33}, "ground_state": {"method": "r²SCAN", "program": "dft", "energy_above_hull_meV_per_atom": 0, "magnetic_order": "none"}, "notes_on_the_results": {"notes": ["The free electrons' plasma energy is 4.46 eV (5.2 across c and 2.4 along c). The plasmon is given for light polarised across c, where the crystal conducts best. That polarisation's ε₁ first rises through zero at 1.85 eV, but with an ε₂ of 11 that is too damped to count as a plasmon. The lowest zero that is sharp, or has little loss, is the plasmon at 15.49 eV.", "Up to 8 eV, the mean ε₂ of the transitions between bands has a local peak of 11 at 4.3 eV. For light polarised across c, the ε₂ of the transitions between bands is already over 1 at 0.3 eV, the lowest energy that is looked at, so no onset is given. A clear window, in which it stays under 1 just above the plasmon, is looked for only where the plasmon lies under 5 eV.", "At 633 nm, by axis, ε is 1.3 + 12i across c and −6.3 + 10i along c. Depending on the polarisation, it reflects 43% across c and 59% along c, a contrast of 16 points.", "Between 0.5 and 5 eV, a small sphere of it in water absorbs with its most prominent peak at 3.36 eV, where its cross-section for each volume is 34 μm² per μm³ and ε is −0.21 + 7.8i for the polarisation that absorbs most. By 5 eV that cross-section has risen further, to 54. The sphere's plasmon needs ε₁ near −3.5 and a small ε₂.", "From 5.74 eV to 7.16 eV, ε₁ is negative for one polarisation and positive for another, and that is the widest of several such stretches. But to count as hyperbolic it has to be larger in size than ε₂ in both, and no such range is 0.05 eV wide. Within that stretch it comes nearest at 6.80 eV, where ε is 1.2 + 7.3i across c and −1.0 + 6.2i along c."]}, "run_times": {"this_property": ["r²SCAN single point with independent-particle optics (10 atoms, 294 k-points, 98 empty bands, k·p interpolation between the k-points): 29 min on 4 vCPUs (AMD EPYC)."]}}